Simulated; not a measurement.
{"formula": "KAcSnBr6", "space_group": "P4_2nm", "property": "electric field gradients and quadrupole couplings", "method": {"name": "r²SCAN+rVV10", "program": "dft", "known_error": "In our tests on 74 crystals, 83 quadrupole couplings of various elements lay typically 10% from the measured ones, and within 25% four times in five, though small ones can be far off."}, "notes": ["The gradients are for atoms at rest. Vzz is the tensor's principal value of largest size. A coupling is the size of eQVzz/h, for the isotope's tabulated quadrupole moment Q (Stone, IAEA, INDC(NDS)-0833, 2021). A site's number counts its element's sites in the structure's order.", "Spin–orbit coupling is left out, which can move the gradients at and beside Sn. In our tests it moved some heavy elements' by next to nothing, and Bi's in Bi₂Se₃ by over half.", "We haven't compared a gradient at Ac with measurement, so the known error doesn't cover it.", "The remaining notes are on the crystal's structure and ground state.", "The gap of a halide in r²SCAN+rVV10 is typically 25 to 35% too narrow, by our tests.", "With spin–orbit coupling a gap in r²SCAN+rVV10 is usually too narrow, so it needn't be nearer the real one than the gap without."], "structure": {"cell": {"a": 7.153, "c": 13.963}, "sites": [["K", "2a", 0, 0, 0], ["Ac", "2a", 0, 0, 0.3337], ["Sn", "2a", 0, 0, 0.6661], ["Br", "4c", 0.1878, 0.1878, 0.5041], ["Br", "4c", 0.201, 0.201, 0.8233], ["Br", "4c", 0.2067, 0.2067, 0.1757]], "relaxed_in": "r²SCAN+rVV10", "starting_structure": "a calculated one from the Alexandria database"}, "values": {"sites": {"K": {"Vzz_1e21_V_per_m2": 0.42, "asymmetry": 0.18, "isotope": "39K", "quadrupole_coupling_size_MHz": 0.611, "highest_NQR_line_MHz": 0.307}, "Ac": {"Vzz_1e21_V_per_m2": 9.2, "asymmetry": 0.75}, "Sn": {"Vzz_1e21_V_per_m2": -1.21, "asymmetry": 0.03}, "Br1": {"Vzz_1e21_V_per_m2": 11.9, "asymmetry": 0.78, "Vzz_axis": "towards a neighbouring Sn", "isotope": "79Br", "quadrupole_coupling_size_MHz": 88.8, "highest_NQR_line_MHz": 48.6}, "Br2": {"Vzz_1e21_V_per_m2": 13.9, "asymmetry": 0.52, "Vzz_axis": "towards a neighbouring Sn", "isotope": "79Br", "quadrupole_coupling_size_MHz": 104, "highest_NQR_line_MHz": 54.3}, "Br3": {"Vzz_1e21_V_per_m2": 15.2, "asymmetry": 0.52, "Vzz_axis": "towards a neighbouring Sn", "isotope": "79Br", "quadrupole_coupling_size_MHz": 113, "highest_NQR_line_MHz": 59.2}}}, "ground_state": {"method": "r²SCAN+rVV10", "program": "dft", "energy_above_hull_meV_per_atom": 108, "magnetic_order": "none"}, "notes_on_the_results": {"notes": ["By Löwdin's projections, Br1's p orbital along the axis of Vzz holds 1.72 electrons, and the two across it 1.85 each on average; Br2's p orbital along the axis of Vzz holds 1.71 electrons, and the two across it 1.87 each on average; Br3's p orbital along the axis of Vzz holds 1.70 electrons, and the two across it 1.87 each on average. These counts move charge from anions to cations, so they compare only between sites with like neighbours, and to about 0.03 electron. In our tests an imbalance of under 0.2 electron followed the gradient poorly."]}, "run_times": {"this_property": ["r²SCAN+rVV10 single point with electric field gradients (18 atoms, 64 k-points): 1.8 min on 4 vCPUs (Intel Xeon).", "r²SCAN+rVV10 single point (18 atoms, 64 k-points): 2.5 min on 4 vCPUs (Intel Xeon).", "Together these used 17 vCPU-minutes."]}}